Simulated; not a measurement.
{"fragment": "CH2CH2I", "formula": "C2H4I", "face": "Mo(110)", "about": "Part of a network of reactions for the thermal atomic layer deposition of Mo on itself. The slab was cut from the crystal at rev-vdW-DF2's lattice (a = 3.149 Å), and is 6.7 Å thick, with its lowest 50% of atoms held. In rev-vdW-DF2's tests of this slab with Cl, CO and an adatom, a finer k-mesh than the energies' moved an energy of adsorption by up to 0.03 eV (1.5%), a wider cell (where the site was the same) by 0.02 eV (0.8%), and more held layers by 0.02 eV (0.9%), where the percentages are of those energies' mean size. ", "method": "Plane-wave PAW DFT. rev-vdW-DF2 made the structures and vibrations, from starts that learned potentials proposed, and r²SCAN+rVV10, optB88-vdW and RPBE are single points on those structures. optB88-vdW is close kin to rev-vdW-DF2, so their agreement shows little, and RPBE has no dispersion, so it binds large fragments too weakly. A star marks what is adsorbed. Each fragment is alone in its cell on a clean face, where a film that grows is crowded and rough. Energies are electronic, with no zero-point energy unless they say so. The slab is Mo64, with its lowest 32 atoms held, in a cell of 1.12 nm² by 25 Å, with a dipole correction. Its k-mesh is 2×2 shifted for structures and 3×3 for energies, which are extrapolated from a Gaussian smearing of 0.2 eV. Each energy had a search for lower electronic states. rev-vdW-DF2's also tested for a magnet, and the other methods have spin only where it found one. Free molecules and solids were relaxed in rev-vdW-DF2 too, in cells and meshes of their own, and each method has one cutoff for them and the slab. Atoms count as bonded within 1.22 times the sum of their covalent radii plus 0.1 Å, and hollows of different stacking aren't told apart. Wavenumbers are with the slab held still, so by the reduced mass the stretch of a bond to one of its atoms is too low, by up to about half where that atom is much the lighter.", "search": "The learned potential PET-MAD relaxed 112 starts, which were made by docking it at random sites. It then tried 64 changes to the lowest. Another learned potential relaxed 144 more starts. DFT relaxed 5 of the proposed structures.", "known_errors": ["Against 9 binding energies of H, O and small molecules on Ru, Rh and Ir, derived from measurements, the mean absolute error was 0.33 eV (29% of the mean size) in rev-vdW-DF2, 0.49 (43%) in r²SCAN+rVV10, 0.33 (29%) in optB88-vdW and 0.29 (25%) in RPBE. In rev-vdW-DF2, all of them were too strong. RPBE's error is mostly that of NH₃ and two alkanes, which it binds too weakly or not at all. In rev-vdW-DF2, 7 differences between them of over 0.2 eV (0.61 on average) were 25% off, and 100% had the right sign. So rev-vdW-DF2 missed our pass mark (0.2 eV and 25%, with differences under 50% off and 85% right in sign). Trends between faces are barely tested. No measured case had a halogen, a precursor or a large ligand, or was on Mo or a compound.", "A random 75 early fragments were searched again, about three times as hard and from another seed. In rev-vdW-DF2 that found a state over 0.1 eV lower (3% of a mean formation energy) in 6 of them, by at most 0.8 eV. The larger ones among them had had about 50 to 65 starts on PET-MAD, where later ones have 112."], "first_starts_that_became_something_else_on_PET-MAD": {"C2H4* + I*": 91, "C2H2* + 2 H* + I*": 1}, "formation_energy_eV": {"reaction": "2 CH4(g) + HI(g) → CH2CH2I* + 2.5 H2(g)", "rev-vdW-DF2": 0.86, "r²SCAN+rVV10": 0.93, "optB88-vdW": 0.85, "RPBE": 1.88, "range": "1.03 eV, 91% of their mean size (0.08 eV without RPBE)", "signs": "agree"}, "in_rev-vdW-DF2": {"bonded": "C to 3 Mo; H to 1 Mo (×2)", "bonds_to_the_slab_Å": {"C1–Mo(s)": [2.29, 2.47, 2.47], "H2–Mo(s)": [2.1], "H3–Mo(s)": [2.1]}, "own_bonds_Å": {"C1–H2": 1.15, "C1–H3": 1.15, "C1–C4": 1.51, "C4–H5": 1.1, "C4–H6": 1.1, "C4–I7": 2.23}, "bader_charge_e": -0.57, "bader_charges_e": {"C1": -0.43, "H2": -0.03, "H3": -0.04, "C4": -0.12, "H5": 0.05, "H6": 0.05, "I7": -0.06}, "work_function_eV": {"clean": 4.84, "with_it": 5.08}, "d_band_centre_of_the_bonded_atoms_when_clean_eV": -0.21, "largest_move_of_a_slab_atom_Å": 0.08, "wavenumbers_cm-1": "12 22 81 95 202 275 397 479 614 779 969 1055 1083 1180 1265 1303 1396 2466 2477 2991 3061", "structure_Å": "C1 0.00 0.00 1.80; H2 1.07 0.33 2.03; H3 0.05 -1.12 2.03; C4 -0.86 0.61 2.88; H5 -1.89 0.23 2.88; H6 -0.84 1.70 2.89; I7 -0.12 0.08 4.92; Mo(s) -0.26 -1.71 0.03; Mo(s) -1.20 0.85 0.04; Mo(s) 1.53 0.81 0.03"}, "doubts": ["Some of these results are doubtful; see the notes after them."], "notes_on_the_results": {"doubts": ["In DFT 4 of its 5 starts didn't stay whole, and the lowest of those became C2H4* + I*, so this minimum may be a high and short-lived one, whose energy is no guide to how strongly the face binds it."]}, "run_times": ["a search for a fragment's poses with the learned potential PET-MAD (71 atoms): 497 s on 16 vCPUs (AMD EPYC).", "relaxations with a learned potential, and not DFT (71 atoms): 13 s on one shared H100.", "rev-vdW-DF2 relaxation of a slab, 6 runs (64 to 71 atoms): 29 to 374 s each on 16 vCPUs (AMD EPYC).", "rev-vdW-DF2 single point on a slab, with a search for lower electronic states, 3 runs (64 to 71 atoms): 20 to 504 s each on 16 vCPUs (AMD EPYC).", "r²SCAN+rVV10 single point on a slab, with a search for lower electronic states, 2 runs (64 to 71 atoms): 166 to 207 s each on 16 vCPUs (AMD EPYC).", "optB88-vdW single point on a slab, with a search for lower electronic states, 2 runs (64 to 71 atoms): 41 to 86 s each on 16 vCPUs (AMD EPYC).", "RPBE single point on a slab, with a search for lower electronic states, 2 runs (64 to 71 atoms): 39 to 45 s each on 16 vCPUs (AMD EPYC).", "rev-vdW-DF2 force constants of an adsorbate by finite differences in the DFT code, 2 runs (71 atoms): 347 to 560 s each on 16 vCPUs (AMD EPYC)."]}